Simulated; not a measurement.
{"property": "hyperfine couplings of a paramagnetic defect, as ESR and ENDOR would see them", "host": "orthorhombic Si₂N₂O", "formula": "Si2N2O", "defect": "Al on a site of Si next to Al on a site of Si", "symbol": "Al_Si–Al_Si", "charge": -1, "spin_S": "1/2", "method": "Every coupling is calculated by DFT, and not measured, in the plane-wave PAW program VASP 6.6.1 (a patched build), with the tensors as in Szász, Hornos, Marsman and Gali (Phys. Rev. B 88, 075202). Each is under its method's name: the screened hybrid HSE06; DD-PBE0, an unscreened hybrid with a share of 1/ε∞ = 0.311 of exact exchange (with ε∞ from r²SCAN in our DFT code); the meta-GGA r²SCAN; or the GGA PBEsol. With less exact exchange a trapped carrier tends to spread further. The cell has 160 sites, on r²SCAN's lattice from our DFT code, with the Γ point alone, a cutoff of 400 eV and the PAW files Al_GW, N, O and Si_GW. The starting structure and the spin came from an earlier search over sites, shapes and spins, in r²SCAN and HSE06 in our DFT code. HSE06 relaxed it at that spin, aiming at forces under 0.05 eV/Å. Each method was then made self-consistent at that one structure and spin, from HSE06's orbitals. The contact term includes VASP's perturbative term for the core's polarisation at N and O, which VASP finds with a GGA's potential in every method. It leaves out the frozen core's polarisation at Al and Si. The calculation is scalar-relativistic, with no spin–orbit coupling, and so has no g shift and no orbital term. It has no vibrations either. Nuclear spins, moments and abundances are from EasySpin's table, after Stone (IAEA INDC(NDS)-0658 and 0650).", "lab_check": "For nuclei other than transition-metal guests' own, the method passed its check against 73 measured couplings of 45 centres: HSE06's median error in a coupling's size was 7%, with 65 within 30%. DD-PBE0's was 7%, r²SCAN's 10% and PBEsol's 19%. HSE06's median error in 16 measured quadrupole couplings' sizes was 8%, and 58 of 71 centres had the point group of their source's model. Signs weren't checked, and many of the measured values were read from abstracts or from others' tables. Another 8 measured centres have no finished calculation.", "known_error": "In tests in HSE06 on a few centres, the largest coupling of the atom with the most spin changed by up to 7% in a cell twice as large (5 centres, in SiC, AlN, Si₃N₄ and HfO₂), by up to 3% with a higher cutoff and finer grids (9 centres), and by under 1% when relaxed further (10). In the first two of those tests, weaker couplings changed by up to 11% and 6%. All of those were at the Γ point. For five more centres in smaller cells of InGaZnO₄, In₂O₃ and ZnO, three of them at a mean-value point, the higher cutoff and finer grids changed none by over 4%. In narrower gaps the spin reaches further, and the errors are larger: for Se⁺ in Si, in PBEsol, 512 sites on a mesh changed the nearest Si's coupling by about 20%, and a weaker one by over a factor of two. Each PAW file was tested on a few small radicals or free ions, against all-electron X2C in PySCF in the same functional, with the coupling's operator by our own code. Each isotope below has VASP's error in a for the worst test with s-like spin, and for the worst with pure p or d spin, whose a comes from polarisation alone, where there was such a test. Those errors are percentages of the all-electron HSE06 value, and a positive one lies on the side away from zero. With p or d spin, much of r²SCAN's and PBEsol's difference from HSE06 in a is this error in the core's treatment, so b and the atoms' spins compare the functionals more fairly. The field gradients weren't tested in that way. Quadrupole couplings of B, Zn, Ga, Ge and In may be somewhat off. Searching 61 defects again, with three times the random moves, found a lower state at 7 of their 183 stable charges (4%).", "definitions": "Couplings are for H = S·A·I, with the state's whole spin S, and include the sign of the isotope's magnetic moment. The isotropic part a is the contact term. The axial part b is half of the dipolar principal value of largest size, so an axial tensor has a + 2b along its axis and a − b across it. At g = 2, 28.0 MHz splits a line by 1 mT. Vzz is the electric field gradient's principal value of largest size, and η is |Vxx − Vyy|/|Vzz|. In the methods other than HSE06, b and Vzz are from the principal values whose axes lie nearest to HSE06's. An atom's spin is the net spin, in electrons, of all the space that is nearer to it than to any other atom, so a vacancy's is shared among its neighbours. The parts by angular momentum are those within its PAW sphere, which misses much of a diffuse orbital and can take in some of a neighbour's. Places are in Å from the defect's middle. They and the axes are in the Cartesian frame of the primitive cell below. A small v is a vacancy.", "notes": ["The quadrupole coupling of Al may be somewhat too small, through its PAW file."], "structure_in_HSE06": {"in_words": "One Al lies on a 4-fold site of Si, with 1 O at 1.70 Å and 3 N at 1.81 to 1.87 Å. One Al lies on a 4-fold site of Si, with 1 O at 1.70 Å and 3 N at 1.81 to 1.88 Å. Those two atoms are 3.25 Å apart.", "atoms_as_element_x_y_z_spin": ["Al 0.74 -1.45 0.00 0.00", "Al -0.74 1.45 0.00 0.00", "O -2.36 1.77 0.35 0.01", "O 2.34 -0.99 0.37 0.01", "N 0.28 -1.58 -1.74 0.01", "N -0.30 1.18 -1.74 0.00", "N 0.37 2.61 0.84 0.04", "N 0.28 -3.01 0.83 0.02", "N -0.30 -0.16 0.87 0.84"]}, "spin_on_all_atoms_by_element": {"HSE06": {"Al": 0.0, "N": 0.94, "O": 0.05, "Si": 0.01}, "DD-PBE0": {"Al": 0.0, "N": 0.94, "O": 0.05, "Si": 0.01}, "r²SCAN": {"Al": -0.01, "N": 0.94, "O": 0.07, "Si": 0.01}, "PBEsol": {"Al": 0.0, "N": 0.9, "O": 0.09, "Si": 0.02}}, "isotopes": {"²⁷Al": {"I": "5/2", "γ/2π_MHz/T": 11.103, "Q_barn": 0.1466, "natural_abundance_percent": 100.0, "tests_on_radicals": {"with s-like spin": {"all_electron_a_in_HSE06_MHz": 640, "VASP's_error_percent": {"HSE06": -1, "r²SCAN": -5, "PBEsol": 0}}, "with pure p spin": {"all_electron_a_in_HSE06_MHz": -118, "VASP's_error_percent": {"HSE06": 4, "r²SCAN": 11, "PBEsol": -4}}, "VASP's_error_in_b_in_HSE06_percent": 0}}, "¹⁴N": {"I": "1", "γ/2π_MHz/T": 3.078, "Q_barn": 0.02044, "natural_abundance_percent": 99.632, "tests_on_radicals": {"with s-like spin": {"all_electron_a_in_HSE06_MHz": 127, "VASP's_error_percent": {"HSE06": 2, "r²SCAN": 13, "PBEsol": 5}}, "with pure p spin": {"all_electron_a_in_HSE06_MHz": 26.2, "VASP's_error_percent": {"HSE06": 6, "r²SCAN": 67, "PBEsol": 22}}, "VASP's_error_in_b_in_HSE06_percent": 3}}, "²⁹Si": {"I": "1/2", "γ/2π_MHz/T": -8.465, "natural_abundance_percent": 4.6832, "tests_on_radicals": {"with s-like spin": {"all_electron_a_in_HSE06_MHz": -416, "VASP's_error_percent": {"HSE06": 1, "r²SCAN": -5, "PBEsol": 2}}, "with pure p spin": {"all_electron_a_in_HSE06_MHz": -145, "VASP's_error_percent": {"HSE06": 3, "r²SCAN": -15, "PBEsol": 8}}, "VASP's_error_in_b_in_HSE06_percent": -1}}, "¹⁷O": {"I": "5/2", "γ/2π_MHz/T": -5.774, "Q_barn": -0.0256, "natural_abundance_percent": 0.038, "tests_on_radicals": {"with s-like spin": {"all_electron_a_in_HSE06_MHz": -275, "VASP's_error_percent": {"HSE06": 3, "r²SCAN": 15, "PBEsol": 6}}, "with pure p spin": {"all_electron_a_in_HSE06_MHz": -58.8, "VASP's_error_percent": {"HSE06": 5, "r²SCAN": 69, "PBEsol": 19}}, "VASP's_error_in_b_in_HSE06_percent": 2}}}, "about_the_shells": "No symmetry was imposed on the runs. The approximate point group has those of the crystal's operations that keep the nearby atoms within 0.07 Å (0.2 Å in a flexible network, if its bonds match), and the main spins and their couplings within 15%, in HSE06 or on a mesh if one was run. Spins and tensors are averaged over it, since the supercell and its k-point often have less symmetry than the defect. Where they split like nuclei by more than that, the group found is too low. A shell is the nuclei of one element that lie about as far from the defect's middle and whose principal values match within about 5% of the largest, by symmetry or by chance. Its values are their mean, and its place, neighbours and axis are those of one of them. Only the defect's own atoms, those with the most spin and the most strongly coupled are given, and none that lies nearly as close to the defect's image in the next cell. The values are for one frozen structure, whose spin can be gathered on fewer atoms than ESR finds. A real centre that hops or tunnels between like distortions shows their average, and one on another of the host's sites may differ.", "approximate_point_group": "C1", "shells": [{"nucleus": "²⁷Al", "count": 1, "role": "the defect's own", "place_Å": "-0.74 1.45 0.00", "from_the_nearest_atom_with_the_most_spin_Å": 1.88, "neighbours": "1 O at 1.70 Å and 3 N at 1.81 to 1.88 Å", "spin_on_each_atom": {"HSE06": -0.001, "DD-PBE0": -0.001, "r²SCAN": -0.003, "PBEsol": 0.0}, "spin_in_its_sphere_in_HSE06": {"s": -0.003, "p": -0.005, "d": 0.002}, "isotropic_a_MHz": {"HSE06": -23.7, "DD-PBE0": -24.5, "r²SCAN": -24.1, "PBEsol": -18.5}, "axial_b_MHz": {"HSE06": 0.8, "DD-PBE0": 0.78, "r²SCAN": 0.6, "PBEsol": 0.66}, "principal_values_in_HSE06_MHz": [-24.7, -24.3, -22.1], "axis_of_b_in_HSE06": "-0.42 0.79 -0.44", "quadrupole_coupling_eQVzz/h_MHz": {"HSE06": 9.18, "DD-PBE0": 9.35, "r²SCAN": 8.48, "PBEsol": 7.82}, "η_in_HSE06": 0.26}, {"nucleus": "²⁷Al", "count": 1, "role": "the defect's own", "place_Å": "0.74 -1.45 0.00", "from_the_nearest_atom_with_the_most_spin_Å": 1.87, "neighbours": "1 O at 1.70 Å and 3 N at 1.81 to 1.87 Å", "spin_on_each_atom": {"HSE06": -0.001, "DD-PBE0": -0.001, "r²SCAN": -0.004, "PBEsol": -0.002}, "spin_in_its_sphere_in_HSE06": {"s": -0.003, "p": -0.005, "d": 0.001}, "isotropic_a_MHz": {"HSE06": -22.6, "DD-PBE0": -23.6, "r²SCAN": -23.6, "PBEsol": -18.5}, "axial_b_MHz": {"HSE06": 0.51, "DD-PBE0": 0.48, "r²SCAN": 0.35, "PBEsol": 0.47}, "principal_values_in_HSE06_MHz": [-23.4, -22.9, -21.6], "axis_of_b_in_HSE06": "-0.50 0.66 0.57", "quadrupole_coupling_eQVzz/h_MHz": {"HSE06": 6.66, "DD-PBE0": 6.82, "r²SCAN": 6.04, "PBEsol": 5.44}, "η_in_HSE06": 0.69}, {"nucleus": "¹⁴N", "count": 1, "role": "the one with the most spin in HSE06", "place_Å": "-0.30 -0.16 0.87", "neighbours": "1 Si at 1.73 Å and 2 Al at 1.87 to 1.88 Å", "spin_on_each_atom": {"HSE06": 0.84, "DD-PBE0": 0.862, "r²SCAN": 0.786, "PBEsol": 0.637}, "spin_in_its_sphere_in_HSE06": {"s": 0.019, "p": 0.525}, "isotropic_a_MHz": {"HSE06": 22.8, "DD-PBE0": 24.1, "r²SCAN": 44.2, "PBEsol": 13.9}, "core's_part_of_a_in_HSE06_MHz": -37.7, "axial_b_MHz": {"HSE06": 38.4, "DD-PBE0": 39.2, "r²SCAN": 36.6, "PBEsol": 28.9}, "principal_values_in_HSE06_MHz": [99.6, -15.7, -15.6], "axis_of_b_in_HSE06": "0.84 0.48 0.24", "quadrupole_coupling_eQVzz/h_MHz": {"HSE06": 5.6, "DD-PBE0": 5.75, "r²SCAN": 5.24, "PBEsol": 3.99}, "η_in_HSE06": 0.31}, {"nucleus": "²⁹Si", "count": 1, "place_Å": "-0.65 -0.33 2.55", "from_the_nearest_atom_with_the_most_spin_Å": 1.73, "neighbours": "1 O at 1.62 Å and 3 N at 1.71 to 1.73 Å", "spin_on_each_atom": {"HSE06": 0.005, "DD-PBE0": 0.005, "r²SCAN": 0.001, "PBEsol": 0.005}, "spin_in_its_sphere_in_HSE06": {"s": -0.004, "p": -0.008, "d": 0.007}, "isotropic_a_MHz": {"HSE06": 31.2, "DD-PBE0": 32.4, "r²SCAN": 31.2, "PBEsol": 23.7}, "axial_b_MHz": {"HSE06": -0.44, "DD-PBE0": -0.45, "r²SCAN": -0.32, "PBEsol": -0.45}, "principal_values_in_HSE06_MHz": [31.7, 31.5, 30.3], "axis_of_b_in_HSE06": "0.74 0.34 -0.58"}, {"nucleus": "¹⁷O", "count": 1, "place_Å": "2.34 -0.99 0.37", "from_the_nearest_atom_with_the_most_spin_Å": 2.81, "neighbours": "1 Si at 1.59 Å and 1 Al at 1.70 Å", "spin_on_each_atom": {"HSE06": 0.014, "DD-PBE0": 0.013, "r²SCAN": 0.018, "PBEsol": 0.024}, "spin_in_its_sphere_in_HSE06": {"s": 0.001, "p": 0.012}, "isotropic_a_MHz": {"HSE06": -10.4, "DD-PBE0": -10.6, "r²SCAN": -11.3, "PBEsol": -8.15}, "core's_part_of_a_in_HSE06_MHz": 1.83, "axial_b_MHz": {"HSE06": -2.62, "DD-PBE0": -2.42, "r²SCAN": -3.22, "PBEsol": -3.84}, "principal_values_in_HSE06_MHz": [-15.6, -7.83, -7.68], "axis_of_b_in_HSE06": "-0.63 0.67 0.39", "quadrupole_coupling_eQVzz/h_MHz": {"HSE06": -3.42, "DD-PBE0": -3.45, "r²SCAN": -3.11, "PBEsol": -2.97}, "η_in_HSE06": 0.17}, {"nucleus": "¹⁷O", "count": 1, "place_Å": "-2.23 -0.66 2.71", "from_the_nearest_atom_with_the_most_spin_Å": 2.71, "neighbours": "2 Si at 1.62 to 1.63 Å", "spin_on_each_atom": {"HSE06": 0.024, "DD-PBE0": 0.023, "r²SCAN": 0.028, "PBEsol": 0.03}, "spin_in_its_sphere_in_HSE06": {"s": 0.001, "p": 0.021}, "isotropic_a_MHz": {"HSE06": -4.29, "DD-PBE0": -4.88, "r²SCAN": -4.91, "PBEsol": -2.06}, "core's_part_of_a_in_HSE06_MHz": 3.59, "axial_b_MHz": {"HSE06": -4.66, "DD-PBE0": -4.42, "r²SCAN": -5.26, "PBEsol": -5.15}, "principal_values_in_HSE06_MHz": [-13.6, 0.42, 0.32], "axis_of_b_in_HSE06": "-0.43 -0.10 0.90", "quadrupole_coupling_eQVzz/h_MHz": {"HSE06": -5.26, "DD-PBE0": -5.31, "r²SCAN": -4.97, "PBEsol": -4.89}, "η_in_HSE06": 0.18}, {"nucleus": "¹⁴N", "count": 1, "place_Å": "0.37 2.61 0.84", "from_the_nearest_atom_with_the_most_spin_Å": 2.85, "neighbours": "2 Si at 1.68 to 1.70 Å and 1 Al at 1.82 Å", "spin_on_each_atom": {"HSE06": 0.036, "DD-PBE0": 0.031, "r²SCAN": 0.049, "PBEsol": 0.07}, "spin_in_its_sphere_in_HSE06": {"s": 0.003, "p": 0.026}, "isotropic_a_MHz": {"HSE06": 6.03, "DD-PBE0": 5.95, "r²SCAN": 7.56, "PBEsol": 6.32}, "core's_part_of_a_in_HSE06_MHz": -1.8, "axial_b_MHz": {"HSE06": 1.99, "DD-PBE0": 1.75, "r²SCAN": 2.64, "PBEsol": 3.45}, "principal_values_in_HSE06_MHz": [10.0, 4.11, 3.97], "axis_of_b_in_HSE06": "-0.30 0.93 0.23", "quadrupole_coupling_eQVzz/h_MHz": {"HSE06": -1.49, "DD-PBE0": -1.52, "r²SCAN": -1.31, "PBEsol": -1.18}, "η_in_HSE06": 0.8}, {"nucleus": "²⁹Si", "count": 1, "place_Å": "-0.63 1.33 4.93", "from_the_nearest_atom_with_the_most_spin_Å": 4.33, "neighbours": "1 O at 1.63 Å and 3 N at 1.71 to 1.73 Å", "spin_on_each_atom": {"HSE06": 0.002, "DD-PBE0": 0.002, "r²SCAN": 0.002, "PBEsol": 0.002}, "spin_in_its_sphere_in_HSE06": {"s": 0.001, "p": 0.001, "d": 0.001}, "isotropic_a_MHz": {"HSE06": -4.24, "DD-PBE0": -4.2, "r²SCAN": -4.67, "PBEsol": -4.65}, "axial_b_MHz": {"HSE06": -0.63, "DD-PBE0": -0.62, "r²SCAN": -0.66, "PBEsol": -0.62}, "principal_values_in_HSE06_MHz": [-5.5, -3.65, -3.57], "axis_of_b_in_HSE06": "-0.12 0.04 0.99"}], "agreement_between_methods": {"about": "Each is against HSE06. The overlap is 1 − Σ|s − s′|/Σ(|s| + |s′|) over all atoms, and is 1 where their spins are the same. The counts and the mean are over the shells above that have a principal value of 5 MHz or more in HSE06, and the mean is of the changes' sizes, in the principal value whose axis lies nearest to that of HSE06's largest.", "DD-PBE0": {"overlap_of_the_atoms'_spins": 0.98, "shells_with_the_same_sign_of_a": "8 of 8", "same_strongest_shell": true, "mean_change_in_the_largest_principal_value_percent": 3}, "r²SCAN": {"overlap_of_the_atoms'_spins": 0.94, "shells_with_the_same_sign_of_a": "8 of 8", "same_strongest_shell": true, "mean_change_in_the_largest_principal_value_percent": 11}, "PBEsol": {"overlap_of_the_atoms'_spins": 0.8, "shells_with_the_same_sign_of_a": "8 of 8", "same_strongest_shell": true, "mean_change_in_the_largest_principal_value_percent": 18}}, "host_crystal": {"space_group": "Cmc2_1", "primitive_cell_Å": ["0.0000 0.0000 4.8559", "4.4423 2.7505 0.0000", "-4.4423 2.7505 0.0000"], "supercell_matrix": [[-2, 2, 1], [-2, -2, -1], [0, -2, 1]], "nearest_image_Å": 13.5}, "run_times": ["a rough start in PBEsol or PBEsol+U, an HSE06 relaxation, and the couplings in HSE06 and then in the three other methods, in VASP (160 atoms): 6,286 s on 16 vCPUs (Intel Xeon)."]}